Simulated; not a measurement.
{"step": "Rh(EtCp)(CO)2* + O* → Rh(CO)2* + cyclo[C(CH2CH3)(O)CHCHCHCH]*", "abbreviations": {"EtCp": "ethylcyclopentadienyl, C7H9"}, "face": "Rh(111)", "about": "Part of a network of reactions for the thermal atomic layer deposition of Rh on itself. The slab was cut from the crystal at rev-vdW-DF2's lattice (a = 3.811 Å), and is 6.6 Å thick, with its lowest 50% of atoms held. In rev-vdW-DF2's tests of this slab with Cl, CO and an adatom, a finer k-mesh than the energies' moved an energy of adsorption by up to 0.01 eV (0.6%), a wider cell (where the site was the same) by 0.04 eV (2.1%), and more held layers by 0.06 eV (3.0%), where the percentages are of those energies' mean size. The clean slab has no moment in rev-vdW-DF2, but r²SCAN+rVV10 has a magnetic state that is 3 meV an atom lower, which isn't used.", "method": "Plane-wave PAW DFT in our DFT code. rev-vdW-DF2 made the structures and vibrations, from starts that learned potentials proposed, and r²SCAN+rVV10, optB88-vdW and RPBE are single points on those structures. optB88-vdW is close kin to rev-vdW-DF2, so their agreement shows little, and RPBE has no dispersion, so it binds large fragments too weakly. A star marks what is adsorbed. Each fragment is alone in its cell on a clean face, where a film that grows is crowded and rough. Energies are electronic, with no zero-point energy unless they say so. The slab is Rh100, with its lowest 50 atoms held, in a cell of 1.57 nm² by 27.5 Å, with a dipole correction. Its k-mesh is 2×2 shifted for structures and 3×3 for energies, which are extrapolated from a Gaussian smearing of 0.2 eV. Each energy had a search for lower electronic states. rev-vdW-DF2's also tested for a magnet, and the other methods have spin only where it found one. Wavenumbers are with the slab held still, so by the reduced mass the stretch of a bond to one of its atoms is too low, by up to about half where that atom is much the lighter. Reactants and products are each at their lowest found, and apart, from runs that aren't among those timed here. For a metal complex that any cycle doses, a whole silane, H2, O2, O3 and N2O, that is only among the forms in which it lands from the gas. Atoms count as bonded within 1.22 times the sum of their covalent radii plus 0.1 Å, and hollows of different stacking aren't told apart.", "search": "The learned potential PET-MAD began 64 scans, and refined the lowest, which it also tried at 24 other places. Another learned potential climbed from 32 copies of the lowest tops. DFT tried 1 of the lowest paths, and a lower one may exist. Moves between sites and conformers are taken to be faster than the step. One calculator jumped between all these structures, which is the likely cause of any warning on its trajectory's energy.", "known_errors": ["Against 15 barriers of small molecules on Ru, Rh, Ir and NiAl, derived from measurements (three are those of functionals that match molecular beams, one of them RPBE), the mean absolute error was 0.41 eV (46% of the mean size) in rev-vdW-DF2, 0.50 (55%) in r²SCAN+rVV10, 0.35 (39%) in optB88-vdW and 0.16 (18%) in RPBE. On average rev-vdW-DF2 put the 7 from the gas 0.56 eV (77%) too low, the 5 splittings on the surface 0.29 eV (31%) too low and the 3 recombinations 0.28 eV (22%) too high. In rev-vdW-DF2, 29 differences between them of over 0.2 eV (0.87 on average) were 58% off, and 86% had the right sign. So rev-vdW-DF2 missed our pass mark (0.2 eV and 25%, with differences under 50% off and 85% right in sign). RPBE met it. Trends between faces are barely tested. No measured case had a halogen, a precursor or a large ligand, or was on Mo or a silicide.", "In all 26 whole reactions that were checked against tabulated enthalpies (of metal halides, carbonyls and RuO₄), all four methods put the way from the gaseous precursor to the film too far uphill, by a mean 1.6 to 1.9 eV a molecule (47% to 57% of the mean size). Their spread doesn't show this error, and how it's shared among the steps is unknown.", "A random 162 steps were searched again on PET-MAD alone, about three times as hard and from another seed. In rev-vdW-DF2 its top was over 0.1 eV lower (about 14% of a typical barrier) in 24, and that much higher in 11. Only 10 of the lower ones were converged saddles that lead to the products, and those were at most 0.5 eV lower.", "As a test of the program alone, VASP made r²SCAN+rVV10 single points on the same structures for 1099 steps of smaller fragments without spin. Its barriers differed from our DFT code's by a mean 0.004 eV (0.6% of their mean size), and by at most 0.03."], "outcome": "The top is a saddle that was converged on DFT's forces, with a negative curvature along its mode. DFT relaxations from its two sides gave the structures before and after it. Those could stop at 0.05 eV/Å, so either may be a shelf and no true minimum. It's the highest point of a path of several stages, not all of which DFT followed.", "top_above_the_reactants_eV": {"r²SCAN+rVV10": 1.66, "optB88-vdW": 1.84, "RPBE": 2.42}, "reaction_energy_eV": {"rev-vdW-DF2": 0.28, "r²SCAN+rVV10": 0.21, "optB88-vdW": 0.44, "RPBE": 0.72, "range": "0.51 eV, 124% of their mean size (0.23 eV without RPBE)", "signs": "agree"}, "rates": {"about": "By transition-state theory, at kT/h over the highest in free energy of the top and the two sides, with no tunnelling, diffusion or count of equivalent paths. Where two fragments meet, a constant is per site, and is to be multiplied by both coverages. The adsorbate's atoms vibrate harmonically on a rigid slab, with imaginary modes and those under 50 cm⁻¹ raised to that, which understates the entropy of what is loosely bound.", "°C": [200, 300, 400], "forward": {"rev-vdW-DF2_zero_point_change_to_the_top_eV": -0.06, "rev-vdW-DF2_prefactor_over_the_top_at_300_°C_per_s": "4.2e+11", "log10_rate_constant_per_s": {"rev-vdW-DF2": [-6.5, -3.4, -1.1], "r²SCAN+rVV10": [-5.4, -2.5, -0.4], "optB88-vdW": [-7.3, -4.0, -1.7], "RPBE": [-13.5, -9.1, -6.0], "range": [8.1, 6.6, 5.6], "range_without_RPBE": [1.9, 1.5, 1.3]}}, "backward": {"rev-vdW-DF2_zero_point_change_to_the_top_eV": -0.02, "rev-vdW-DF2_prefactor_over_the_top_at_300_°C_per_s": "4.7e+12", "log10_rate_constant_per_s": {"rev-vdW-DF2": [-2.9, -0.2, 1.8], "r²SCAN+rVV10": [-2.6, 0.1, 2.0], "optB88-vdW": [-2.1, 0.5, 2.4], "RPBE": [-5.2, -2.1, 0.2], "range": [3.1, 2.6, 2.2], "range_without_RPBE": [0.8, 0.7, 0.6]}}}, "in_rev-vdW-DF2": {"apart": {"Rh(EtCp)(CO)2*": "Rh to 3 Rh; C to 1 Rh (×2)", "O*": "O to 3 Rh", "Rh(CO)2*": "Rh to 3 Rh; C to 1 Rh; C to 3 Rh", "cyclo[C(CH2CH3)(O)CHCHCHCH]*": "O to 1 Rh; C to 1 Rh (×4)"}, "along_the_path": {"before": {"eV_against_the_top_on_the_structures_mesh": -0.35, "parting_Rh1–C14_Å": 2.34, "forming_C9–O22_Å": 1.45, "bonded": "Rh to 3 Rh; C to 1 Rh (×3); C to 3 Rh; O to 2 Rh"}, "top": {"eV_against_the_top_on_the_structures_mesh": 0.0, "parting_Rh1–C14_Å": 2.84, "forming_C9–O22_Å": 1.45, "bonded": "Rh to 2 Rh; C to 1 Rh (×2); C to 3 Rh; C to 2 Rh; O to 1 Rh; O to 2 Rh"}, "after": {"eV_against_the_top_on_the_structures_mesh": -1.44, "parting_Rh1–C14_Å": 4.56, "forming_C9–O22_Å": 1.47, "bonded": "Rh to 3 Rh; C to 1 Rh (×5); C to 3 Rh; O to 2 Rh"}}, "at_the_top": {"bonds_to_the_slab_Å": {"Rh1–Rh(s)": [2.59, 2.62], "C10–Rh(s)": [2.16], "C12–Rh(s)": [2.23], "C18–Rh(s)": [1.97, 2.07, 2.15], "C20–Rh(s)": [2.08, 2.54], "O21–Rh(s)": [2.35], "O22–Rh(s)": [2.13, 2.13]}, "own_bonds_Å": {"C2–C6": 1.53, "C6–C9": 1.54, "C9–C10": 1.53, "C10–C12": 1.42, "C12–C14": 1.47, "C9–C16": 1.51, "C14–C16": 1.35, "Rh1–C18": 2.42, "Rh1–O19": 2.18, "C18–O19": 1.24, "Rh1–C20": 1.87, "C20–O21": 1.21, "C9–O22": 1.45}, "bader_charge_e": -1.04, "bader_charges_e": {"Rh1": 0.35, "C2": 0.02, "C6": 0.05, "C9": 0.46, "C10": -0.11, "C12": -0.08, "C14": -0.04, "C16": -0.03, "C18": 0.55, "O19": -1.09, "C20": 0.68, "O21": -1.09, "O22": -0.92}, "work_function_eV": {"clean": 5.42, "with_it": 4.79}, "largest_move_of_a_slab_atom_Å": 0.3, "wavenumbers_cm-1": "59i 56 72 81 89 102 130 148 152 164 180 185 200 258 264 295 317 327 341 362 371 385 427 450 463 529 549 574 636 699 746 761 796 815 859 879 911 944 966 1015 1032 1056 1068 1112 1151 1232 1263 1307 1324 1353 1356 1414 1432 1438 1459 1521 1601 2873 2918 2928 2960 2981 2986 3005 3076 3119", "structure_Å": "Rh1 0.00 0.00 2.24; C2 7.19 1.71 3.46; H3 6.88 2.67 3.02; H4 7.81 1.93 4.33; H5 7.82 1.19 2.72; C6 5.99 0.85 3.87; H7 5.42 1.35 4.66; H8 6.35 -0.11 4.28; C9 5.01 0.52 2.73; C10 4.25 1.74 2.21; H11 4.71 2.73 2.29; C12 2.86 1.55 2.44; H13 2.14 2.36 2.57; C14 2.70 0.24 3.10; H15 1.75 -0.15 3.51; C16 3.89 -0.38 3.23; H17 4.08 -1.37 3.64; C18 -0.67 2.17 1.39; O19 -0.53 2.08 2.62; C20 0.16 -1.82 1.83; O21 0.38 -2.93 2.28; O22 5.75 -0.12 1.66; Rh(s) -0.67 -1.20 0.04; Rh(s) 0.71 1.23 0.04; Rh(s) 3.37 1.31 0.29; Rh(s) -2.01 1.20 0.13; Rh(s) -0.65 3.63 0.07; Rh(s) 0.71 -3.51 0.03; Rh(s) 4.77 -1.12 0.06; Rh(s) 6.13 1.18 0.02"}}, "notes": ["Whatever has over nine atoms other than H is in a wider cell than the rest. Each energy is taken against its own cell's clean slab."], "notes_on_the_results": {"doubts": ["Rh(CO)2* has a ligand that touches its Rh only by another atom than the usual C, which is 2.59 Å away."]}, "run_times": ["a search for a fragment's poses with the learned potential PET-MAD (121 atoms): 2,122 s on 16 vCPUs (AMD EPYC).", "a search for a step's saddles with the learned potential PET-MAD (122 atoms): 6,443 s on 16 vCPUs (Intel Xeon).", "rev-vdW-DF2 search for a saddle and its ends in our DFT code, with the learned potential PET-MAD choosing the steps (122 atoms): 2,052 s on 16 vCPUs (AMD EPYC).", "rev-vdW-DF2 relaxation of a slab in our DFT code (100 atoms): 59 s on 16 vCPUs (AMD EPYC).", "rev-vdW-DF2 single point on a slab in our DFT code, with a search for lower electronic states, 3 runs (100 to 122 atoms): 39 to 1,624 s each on 16 vCPUs (AMD EPYC, Intel Xeon).", "r²SCAN+rVV10 single point on a slab in our DFT code, with a search for lower electronic states, 2 runs (100 to 122 atoms): 298 to 540 s each on 16 vCPUs (AMD EPYC).", "optB88-vdW single point on a slab in our DFT code, with a search for lower electronic states, 2 runs (100 to 122 atoms): 86 to 542 s each on 16 vCPUs (AMD EPYC, Intel Xeon).", "RPBE single point on a slab in our DFT code, with a search for lower electronic states, 2 runs (100 to 122 atoms): 68 to 304 s each on 16 vCPUs (AMD EPYC, Intel Xeon).", "searches for saddles and their ends with a learned potential, and not DFT (122 atoms): 29 s on one shared H100.", "rev-vdW-DF2 force constants of an adsorbate by finite differences in our DFT code, 4 runs (122 atoms): 1,348 to 1,734 s each on 16 vCPUs (AMD EPYC, Intel Xeon)."]}